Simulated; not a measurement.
{"formula": "Ba3SrNb2O9", "space_group": "P-3m1", "property": "effective masses", "method": {"name": "r²SCAN without spin–orbit coupling or phonons, as the bare bands' conductivity masses, averaged over each edge's carriers at 300 K", "program": "The DFT code and BoltzTraP2 26.3.1"}, "notes": ["A carrier's mass is the harmonic mean over directions.", "The distance to the next band is the least at one k-point, among the states within 0.1 eV of the edge.", "The remaining notes are on the crystal's structure and ground state.", "A real form can lie above another if it is made at high pressure or temperature. DFT can also misrank two forms, as r²SCAN puts rutile above anatase, and hcp Co above bcc.", "In a wide-gap oxide of Ti, V, Nb, Ta, Mo or W, the gap in r²SCAN is typically 0 to 15% below the measured edge of absorption, by our tests."], "caution": "Some of these results are doubtful; see the notes after them.", "values": {"electron_mass_mₑ": 1.0, "electron_masses_by_direction_mₑ": {"in the ab plane": 0.98, "along c": 1.1}, "electron_density_of_states_mass_mₑ": 2.5, "effective_density_of_conduction_states_at_300_K_per_cm3": 9.9e+19, "conduction_bottom_at": "Γ", "distance_to_the_next_conduction_band_eV": 0.03, "hole_mass_mₑ": 3.4, "hole_masses_by_direction_mₑ": {"in the ab plane": 2.6, "along c": 9.1}, "hole_density_of_states_mass_mₑ": 4.5, "effective_density_of_valence_states_at_300_K_per_cm3": 2.4e+20, "valence_top_at": "A", "distance_to_the_next_valence_band_eV": 0.02}, "structure": {"cell": {"a": 5.958, "c": 7.644}, "sites": [["Ba", "1a", 0, 0, 0], ["Ba", "2d", "1/3", "2/3", 0.2971], ["Sr", "1b", 0, 0, 0.5], ["Nb", "2d", "1/3", "2/3", 0.8322], ["O", "3e", 0.5, 0, 0], ["O", "6i", 0.1771, 0.8229, 0.7023]], "relaxed_in": "r²SCAN", "starting_structure": "a calculated one from the Materials Project"}, "ground_state": {"method": "r²SCAN", "program": "dft", "energy_above_hull_meV_per_atom": 8, "magnetic_order": "none"}, "notes_on_the_results": {"notes": ["The remaining notes are on the crystal's structure and ground state.", "The crystal lies 8 meV per atom above another structure of this formula, a measured one (COD 2020161) in space group P6_3/m."], "on_the_method": {"known_error": "We have no test on bands as narrow as its holes', whose masses depend strongly on the functional, and whose real carriers often hop as small polarons, while in our tests the electrons' masses of 12 semiconductors were 8% off HSE06's."}}, "run_times": {"this_property": ["r²SCAN single point with band energies, 3 runs (15 atoms, 36 k-points): from 7 s (bands at 1 k-point) to 15 s (bands at 34 k-points) on 4 vCPUs, summing to 31 s.", "r²SCAN single point with band energies, 4 runs (15 atoms, 36 k-points): from 20 s (bands at 251 k-points) to 27 s (bands at 320 k-points) on 16 vCPUs, summing to 92 s.", "BoltzTraP2, band interpolation and Boltzmann transport (15 atoms, 9 bands, 516 irreducible k-points): 14 s on 4 vCPUs (AMD EPYC).", "Together these used 28 vCPU-minutes."]}}